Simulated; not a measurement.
{"compound": "Nb4Cl16F4", "formula": "Cl16F4Nb4", "g_per_mol": 1014.8, "ligands_with_charges_guessed_from_their_bond_lengths": {"Cl": "[Cl-], bound by 1 Cl", "F": "[F-], bound by 1 F to 2 metal atoms"}, "crystal": "The start is a measured structure (Preiss, 1968, Zeitschrift fuer Anorganische und Allgemeine Chemie 362 13; COD 1538495). As it's used here, it's in P-1 and is made of molecules, with 1 Cl16F4Nb4 in a primitive cell.", "method": "Plane-wave PAW DFT in VASP 6.6.1, at 520 eV, without spin–orbit coupling. rev-vdW-DF2 relaxed the crystal, with its cell and in its starting symmetry unless a mode at Γ proved clearly unstable, and the free molecule. r²SCAN-D4, r²SCAN+rVV10 and, in all but the dearest crystals, PBE0-D4 are single points on those structures. The compound is taken to stay this crystal and to evaporate whole: melting, other crystal forms, the loss of a ligand and decomposition weren't calculated, so a value doesn't show that it can be sublimed. Each molecule is in a cube that keeps it over 9 Å from its images, with a dipole correction. The crystal's k-mesh is 2×2×2 for its energies, in a primitive cell of 8.1×9.0×9.8 Å. PBE0's exact exchange is cut off at 7 Å in both phases. No other size of molecule was tried in the vapour. Every method shares rev-vdW-DF2's harmonic vibrations. The crystal has no thermal expansion or disorder, which overstates the entropy of sublimation and the pressure. The gas is ideal, with one conformer and any mirror image. Above its melting point the real pressure is the liquid's, which is lower. The vibrations come from finite differences, of 0.007 Å in the gas and 0.015 Å in the crystal, in a cell of 72 atoms at one k-point, with Phonopy and no dipole–dipole correction. Imaginary modes count as real, and none as under 8 cm⁻¹.", "known_errors": ["In a check against measurements, rev-vdW-DF2 met our marks for enthalpies and temperatures, but missed our mark for changes between like compounds. They're mostly halides, carbonyls, cyclopentadienyls and β-diketonates, with no amide or alkoxide. Some vibrations, single points and gases' shapes were redone after its first scores.", "On 69 measured crystals the enthalpy's mean error was 13% in rev-vdW-DF2, 13% in r²SCAN-D4, 19% in r²SCAN+rVV10 and 11% in PBE0-D4, with biases of +8%, +3%, +17% and +3%. Part of that is the measurements', as two of one compound differ by 13% on average, in the 39 that have several. In rev-vdW-DF2 the change between 92 like pairs was off by 14 kJ/mol (81% of its mean size), with the right sign in 40 of the 53 changes of 10 kJ/mol or more.", "On 29, the kelvins at which a measured pressure is reached were off by 8%, 12%, 8% and 12%, in that order of methods, and the pressures by a mean 1.0, 1.6, 1.0 and 1.7 powers of ten. For the 16 metal-organics, hypothetical packings included, log10 of the calculated pressure over the measured one averaged +1.2, +1.9, +0.1 and +2.4, and 9 M(acac)3's entropies of sublimation were 12 to 20% too high, which r²SCAN+rVV10's high enthalpies offset.", "Hypothetical packings were off by 24% in 25 enthalpies and 15% in 6 temperatures, in rev-vdW-DF2. The worst temperature, ZrBr4's, was off by -44%.", "A second DFT program, our DFT code, repeated 44 early crystals' static energies on the same structures. It differed by a mean 1.5% in r²SCAN+rVV10, but was always lower in rev-vdW-DF2: by 4 to 7% for compounds with carbon, and by up to 18% for halides.", "In small crystals, 680 eV (six tested) or finer grids (five) moved the static energies by 0.6% at most. Another 3 Å on the least vacuum and the mesh's least repeat (eleven) moved them by up to 0.3%, or 2% in SbI3. A larger cell for the vibrations moved six crystals' entropies by up to 1.6%, and their lowest optical modes by up to 7%, but in 39 whose first cell had forces of over 0.04 eV/Å it moved the entropy by up to 6%, and in 17 of those a low mode by 10 to 58%. ", "For a random 30 early molecules of over 35 atoms, a longer search of the gas's shapes, from another seed, gained at most 0.6 kJ/mol (0.3% of the static energy). "], "spin": {"net_unpaired_electrons": "0", "about": "No other spin of the crystal's own molecule was calculated. The monomer's spin was chosen separately."}, "sublimation": [{"change": "Nb4Cl16F4, crystal → Nb4Cl16F4, gas", "static_energy_kJ_per_mol": {"rev-vdW-DF2": 159.0, "r²SCAN-D4": 128.5, "r²SCAN+rVV10": 161.8, "PBE0-D4": 142.4, "range": "33.3 kJ/mol, 23% of their mean size"}, "enthalpy_at_298_K_kJ_per_mol": {"rev-vdW-DF2": 154.1, "r²SCAN-D4": 123.6, "r²SCAN+rVV10": 156.9, "PBE0-D4": 137.5, "range": "33.3 kJ/mol, 23% of their mean size"}, "entropy_at_298_K_and_1_bar_J_per_mol_K": 236, "zero_point_change_kJ_per_mol": -2.5}, {"change": "1/4 Nb4Cl16F4, crystal → NbCl4F (the monomer), gas", "static_energy_kJ_per_mol": {"rev-vdW-DF2": 91.0, "r²SCAN-D4": 86.7, "r²SCAN+rVV10": 100.7, "PBE0-D4": 85.6, "range": "15.1 kJ/mol, 17% of their mean size"}, "enthalpy_at_298_K_kJ_per_mol": {"rev-vdW-DF2": 86.5, "r²SCAN-D4": 82.2, "r²SCAN+rVV10": 96.2, "PBE0-D4": 81.1, "range": "15.1 kJ/mol, 17% of their mean size"}, "entropy_at_298_K_and_1_bar_J_per_mol_K": 192, "zero_point_change_kJ_per_mol": -2.2}], "vapour_pressure_over_the_crystal": {"°C": [25, 75, 125], "log10_Pa": {"rev-vdW-DF2": [-0.1, 2.0, 3.6], "r²SCAN-D4": [0.6, 2.7, 4.2], "r²SCAN+rVV10": [-1.8, 0.6, 2.4], "PBE0-D4": [0.8, 2.8, 4.3], "range": [2.6, 2.2, 1.9]}, "K_at_which_it_is_133_Pa_(1_Torr)": {"rev-vdW-DF2": 351, "r²SCAN-D4": 334, "r²SCAN+rVV10": 391, "PBE0-D4": 329, "range": "62 K, 18% of their mean size"}, "share_of_the_molecules_there": {"Nb4Cl16F4": {"rev-vdW-DF2": 1.9e-08, "r²SCAN-D4": 7.3e-05, "r²SCAN+rVV10": 1.7e-06, "PBE0-D4": 2.4e-07}, "NbCl4F (the monomer)": {"rev-vdW-DF2": 1.0, "r²SCAN-D4": 1.0, "r²SCAN+rVV10": 1.0, "PBE0-D4": 1.0}}}, "parts_of_the_first_static_energy_kJ_per_mol": {"parting_the_rigid_molecules_in_rev-vdW-DF2": 160.3, "their_relaxing_in_the_gas_in_rev-vdW-DF2": -1.2, "the_D4_term_of_r²SCAN-D4": 86.3, "the_D4_term_of_PBE0-D4": 168.7}, "in_rev-vdW-DF2": {"mean_bonds_Å": {"measured": {"Nb–Cl": 2.287, "Nb–F": 2.103}, "relaxed_crystal": {"Nb–Cl": 2.293, "Nb–F": 2.095}, "gas": {"Nb–Cl": 2.293, "Nb–F": 2.094}}, "crystal": {"density_g_per_cm3": 2.702, "short_contacts_between_molecules_Å": {"Cl···Cl": 3.45, "Cl···F": 4.1, "Nb···Cl": 4.37}, "lowest_optical_modes_at_Γ_cm-1": "33 35 39 45 49 51 52 53 58 60 60 68", "space_group": "P-1", "hall_symbol": "-P 1", "cell_Å_and_degrees": [8.146, 9.033, 9.825, 77.027, 67.709, 69.663], "fractional_sites": "Nb 0.7561 0.2700 0.1752; Nb 0.0206 0.7935 0.2747; Cl 0.6428 0.2877 0.4228; Cl 0.6239 0.5243 0.0991; Cl 0.5305 0.1704 0.1727; Cl 0.0380 0.3056 0.1403; Cl 0.2772 0.8806 0.2201; Cl 0.1682 0.5335 0.3224; Cl 0.7636 0.7490 0.2618; Cl 0.8864 0.8559 0.5111; F 0.8989 0.0294 0.2043; F 0.8790 0.2231 0.9529"}, "gas": {"Nb4Cl16F4": {"search": "The learned potential OrbMol-v2 relaxed 8 shaken starts, with any groups turned, and no other isomer tried. DFT relaxed the shape that it has in the crystal's start, and the potential's lowest. They ended within 0.3 kJ/mol.", "ligand_atoms_at_bonding_distance": "Nb has 4 Cl and 2 F (×4)", "dipole_D": 0.0, "symmetry_within_0.3_Å": {"symmetry_number": 8}, "lowest_modes_cm-1": "9i 34 36 36 36 37 37 50 50 51 54 82", "structure_Å": "Nb 0.649 -1.563 2.418; Nb -2.110 -1.945 -0.691; Nb 2.110 1.945 0.691; Nb -0.649 1.563 -2.418; Cl -0.261 -3.483 3.223; Cl 2.208 -1.207 4.031; Cl -0.944 -0.162 3.339; Cl 2.094 -2.607 0.942; Cl -0.349 -2.944 -1.810; Cl -3.545 -2.002 -2.451; Cl -3.387 -0.499 0.587; Cl -2.785 -3.832 0.378; Cl 0.349 2.944 1.810; Cl 3.545 2.002 2.451; Cl 3.387 0.499 -0.587; Cl 2.785 3.832 -0.378; Cl 0.261 3.483 -3.223; Cl -2.208 1.207 -4.031; Cl 0.944 0.162 -3.339; Cl -2.094 2.607 -0.942; F -0.672 -1.613 0.794; F 1.269 0.175 1.429; F -1.269 -0.175 -1.429; F 0.672 1.613 -0.794"}, "NbCl4F (the monomer)": {"search": "The learned potential OrbMol-v2 relaxed 32 shaken starts, with its groups turned and its ligands swung about the metal. DFT relaxed the shape that it has in the crystal's start, and the potential's lowest. They ended within 0.3 kJ/mol.", "net_unpaired_electrons": 0, "ligand_atoms_at_bonding_distance": "Nb has 4 Cl and 1 F", "dipole_D": 0.32, "symmetry_within_0.3_Å": {"symmetry_number": 3}, "lowest_modes_cm-1": "64 64 146 146 166 203 203 344 386 425 425 629", "structure_Å": "Nb -0.091 0.090 0.098; Cl 0.518 1.988 -1.000; Cl 1.220 -1.210 -1.313; Cl -1.969 -1.032 -0.528; Cl 1.091 -0.599 1.916; F -1.158 1.149 1.247"}}}, "run_times": ["r²SCAN single point on a molecule, to choose its spin, in VASP, 2 runs (6 to 24 atoms): 44 to 113 s each on 16 vCPUs (AMD EPYC).", "rev-vdW-DF2 relaxation of a crystal and its cell in VASP (24 atoms): 410 s on 16 vCPUs (AMD EPYC).", "rev-vdW-DF2 force constants of a crystal by finite differences in VASP (72 atoms): 7,734 s on 16 vCPUs (AMD EPYC).", "phonons and free energies from the force constants, in Phonopy (24 atoms): 2 s on 4 vCPUs (AMD EPYC).", "single points on a crystal, up to r²SCAN+rVV10, in VASP (24 atoms): 234 s on 16 vCPUs (AMD EPYC).", "single points on a crystal, up to PBE0, in VASP (24 atoms): 2,356 s on 16 vCPUs (AMD EPYC).", "rev-vdW-DF2 single point on a molecule in its crystal's shape, in VASP (24 atoms): 189 s on 16 vCPUs (AMD EPYC).", "a search of a molecule's shapes, with the learned potential OrbMol-v2, 2 runs (6 to 24 atoms): 24 to 27 s each on 8 vCPUs (AMD EPYC).", "rev-vdW-DF2 relaxation of a molecule in VASP, 4 runs (6 to 24 atoms): 215 to 948 s each on 16 vCPUs (AMD EPYC).", "rev-vdW-DF2 force constants of a molecule by finite differences in VASP, 2 runs (6 to 24 atoms): 763 to 1,878 s each on 16 vCPUs (Intel Xeon).", "single points on a molecule, up to r²SCAN+rVV10, in VASP, 2 runs (6 to 24 atoms): 171 to 611 s each on 16 vCPUs (AMD EPYC, Intel Xeon).", "single points on a molecule, up to PBE0, in VASP, 2 runs (6 to 24 atoms): 86 to 769 s each on 16 vCPUs (AMD EPYC, Intel Xeon)."]}